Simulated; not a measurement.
{"series": "Monolayers of SnS's type, with Sn and S above, X and Se below", "what_changes": "the element X", "about": "These values are gathered from the members' own records, and the series may have further members that aren't given here. A pair of members is compared in the methods that have both. The methods disagree on it if two put it in opposite orders, each by more than any stated margin, and it's otherwise too close to tell if one is within that margin. Signs are counted likewise. A percentage is null where the mean size is within the margin. Agreement between methods doesn't show that they're right.", "quantities": [{"quantity": "the size of the polarisation along x, in pC/m", "methods_and_checks": ["Plane-wave PAW DFT in VASP, for free-standing layers with static nuclei, each in its method's own structure. Any values in HSE06 or the RPA are instead single points on the r²SCAN+rVV10 structures. Each layer's type of structure is assumed, and it may never have been made in that form. The layer has two puckered planes, in a rectangular cell of 4 atoms. Its polar shift is the metals' along x (armchair), against the chalcogens that they face across the layer. The barrier is the top of the path over the polar form, with that form's lattice held. A free lattice could instead turn its polar axis by way of the form with the shift along the diagonal, which lies far lower. Polarisations, energies and gaps weren't checked against measurements. r²SCAN+rVV10's polar displacements are 21% off those measured in bulk crystals."], "members": [{"member": "PbSnSSe (Sn and S above, Pb and Se below)", "note": "In r²SCAN+rVV10 another form lies lower.", "r²SCAN+rVV10": 243.0, "r²SCAN": 267.0, "PBEsol": 182.0, "LDA": 179.0, "HSE06": 241.0}, {"member": "Sn₂SSe (Sn and S above, Sn and Se below)", "note": "In PBEsol and LDA its energies are single points with 20×20 k-points, which is finer than in most cases.", "r²SCAN+rVV10": 333.0, "r²SCAN": 373.0, "PBEsol": 177.0, "LDA": 172.0, "HSE06": 331.0}], "agreement": {"margin": 2.0, "all methods": {"on_each_member's_sign": {"agree": 2, "disagree": 0}, "on_each_pair's_order": {"agree": 0, "disagree": 1}}, "r²SCAN against r²SCAN+rVV10": {"on_each_member's_sign": {"agree": 2, "disagree": 0}, "on_each_pair's_order": {"agree": 1, "disagree": 0}, "mean_difference": 32.0, "mean_absolute_difference_as_percent_of_the_mean_size": 11.1, "mean_absolute_difference_in_changes_between_members_as_percent_of_their_mean_size": 17.8}, "PBEsol against r²SCAN+rVV10": {"on_each_member's_sign": {"agree": 2, "disagree": 0}, "on_each_pair's_order": {"agree": 0, "disagree": 1}, "mean_difference": -108.0, "mean_absolute_difference_as_percent_of_the_mean_size": 37.7, "mean_absolute_difference_in_changes_between_members_as_percent_of_their_mean_size": 105.6}, "LDA against r²SCAN+rVV10": {"on_each_member's_sign": {"agree": 2, "disagree": 0}, "on_each_pair's_order": {"agree": 0, "disagree": 1}, "mean_difference": -112.0, "mean_absolute_difference_as_percent_of_the_mean_size": 39.1, "mean_absolute_difference_in_changes_between_members_as_percent_of_their_mean_size": 107.8}, "HSE06 against r²SCAN+rVV10": {"on_each_member's_sign": {"agree": 2, "disagree": 0}, "on_each_pair's_order": {"agree": 1, "disagree": 0}, "mean_difference": -2.0, "mean_absolute_difference_as_percent_of_the_mean_size": 0.7, "mean_absolute_difference_in_changes_between_members_as_percent_of_their_mean_size": 0.0}}}, {"quantity": "the barrier to uniform reversal with the lattice held, in meV per cell", "methods_and_checks": ["Plane-wave PAW DFT in VASP, for free-standing layers with static nuclei, each in its method's own structure. Any values in HSE06 or the RPA are instead single points on the r²SCAN+rVV10 structures. Each layer's type of structure is assumed, and it may never have been made in that form. The layer has two puckered planes, in a rectangular cell of 4 atoms. Its polar shift is the metals' along x (armchair), against the chalcogens that they face across the layer. The barrier is the top of the path over the polar form, with that form's lattice held. A free lattice could instead turn its polar axis by way of the form with the shift along the diagonal, which lies far lower. Polarisations, energies and gaps weren't checked against measurements. r²SCAN+rVV10's polar displacements are 21% off those measured in bulk crystals."], "members": [{"member": "PbSnSSe (Sn and S above, Pb and Se below)", "note": "In r²SCAN+rVV10 another form lies lower.", "r²SCAN+rVV10": 63.67, "r²SCAN": 87.42, "PBEsol": 18.8, "LDA": 15.55, "HSE06": 62.98}, {"member": "Sn₂SSe (Sn and S above, Sn and Se below)", "note": "In PBEsol and LDA its energies are single points with 20×20 k-points, which is finer than in most cases.", "r²SCAN+rVV10": 117.92, "r²SCAN": 193.12, "PBEsol": 8.27, "LDA": 6.62, "HSE06": 111.83}], "agreement": {"margin": 0.5, "all methods": {"on_each_member's_sign": {"agree": 2, "disagree": 0}, "on_each_pair's_order": {"agree": 0, "disagree": 1}}, "r²SCAN against r²SCAN+rVV10": {"on_each_member's_sign": {"agree": 2, "disagree": 0}, "on_each_pair's_order": {"agree": 1, "disagree": 0}, "mean_difference": 49.5, "mean_absolute_difference_as_percent_of_the_mean_size": 54.5, "mean_absolute_difference_in_changes_between_members_as_percent_of_their_mean_size": 94.8}, "PBEsol against r²SCAN+rVV10": {"on_each_member's_sign": {"agree": 2, "disagree": 0}, "on_each_pair's_order": {"agree": 0, "disagree": 1}, "mean_difference": -77.3, "mean_absolute_difference_as_percent_of_the_mean_size": 85.1, "mean_absolute_difference_in_changes_between_members_as_percent_of_their_mean_size": 119.4}, "LDA against r²SCAN+rVV10": {"on_each_member's_sign": {"agree": 2, "disagree": 0}, "on_each_pair's_order": {"agree": 0, "disagree": 1}, "mean_difference": -79.7, "mean_absolute_difference_as_percent_of_the_mean_size": 87.8, "mean_absolute_difference_in_changes_between_members_as_percent_of_their_mean_size": 116.5}, "HSE06 against r²SCAN+rVV10": {"on_each_member's_sign": {"agree": 2, "disagree": 0}, "on_each_pair's_order": {"agree": 1, "disagree": 0}, "mean_difference": -3.39, "mean_absolute_difference_as_percent_of_the_mean_size": 3.7, "mean_absolute_difference_in_changes_between_members_as_percent_of_their_mean_size": 10.0}}}, {"quantity": "the energy with no polar shift over the polar form's, on that form's lattice, in meV per cell", "methods_and_checks": ["Plane-wave PAW DFT in VASP, for free-standing layers with static nuclei, each in its method's own structure. Any values in HSE06 or the RPA are instead single points on the r²SCAN+rVV10 structures. Each layer's type of structure is assumed, and it may never have been made in that form. The layer has two puckered planes, in a rectangular cell of 4 atoms. Its polar shift is the metals' along x (armchair), against the chalcogens that they face across the layer. The barrier is the top of the path over the polar form, with that form's lattice held. A free lattice could instead turn its polar axis by way of the form with the shift along the diagonal, which lies far lower. Polarisations, energies and gaps weren't checked against measurements. r²SCAN+rVV10's polar displacements are 21% off those measured in bulk crystals."], "members": [{"member": "PbSnSSe (Sn and S above, Pb and Se below)", "note": "In r²SCAN+rVV10 another form lies lower.", "r²SCAN+rVV10": 105.54, "r²SCAN": 136.97, "PBEsol": 37.07, "LDA": 30.49, "HSE06": 101.71}, {"member": "Sn₂SSe (Sn and S above, Sn and Se below)", "note": "In PBEsol and LDA its energies are single points with 20×20 k-points, which is finer than in most cases.", "r²SCAN+rVV10": 139.88, "r²SCAN": 234.69, "PBEsol": 13.9, "LDA": 11.03, "HSE06": 130.19}], "agreement": {"margin": 0.5, "all methods": {"on_each_member's_sign": {"agree": 2, "disagree": 0}, "on_each_pair's_order": {"agree": 0, "disagree": 1}}, "r²SCAN against r²SCAN+rVV10": {"on_each_member's_sign": {"agree": 2, "disagree": 0}, "on_each_pair's_order": {"agree": 1, "disagree": 0}, "mean_difference": 63.1, "mean_absolute_difference_as_percent_of_the_mean_size": 51.4, "mean_absolute_difference_in_changes_between_members_as_percent_of_their_mean_size": 184.6}, "PBEsol against r²SCAN+rVV10": {"on_each_member's_sign": {"agree": 2, "disagree": 0}, "on_each_pair's_order": {"agree": 0, "disagree": 1}, "mean_difference": -97.2, "mean_absolute_difference_as_percent_of_the_mean_size": 79.2, "mean_absolute_difference_in_changes_between_members_as_percent_of_their_mean_size": 167.5}, "LDA against r²SCAN+rVV10": {"on_each_member's_sign": {"agree": 2, "disagree": 0}, "on_each_pair's_order": {"agree": 0, "disagree": 1}, "mean_difference": -102.0, "mean_absolute_difference_as_percent_of_the_mean_size": 83.1, "mean_absolute_difference_in_changes_between_members_as_percent_of_their_mean_size": 156.7}, "HSE06 against r²SCAN+rVV10": {"on_each_member's_sign": {"agree": 2, "disagree": 0}, "on_each_pair's_order": {"agree": 1, "disagree": 0}, "mean_difference": -6.76, "mean_absolute_difference_as_percent_of_the_mean_size": 5.5, "mean_absolute_difference_in_changes_between_members_as_percent_of_their_mean_size": 17.1}}}, {"quantity": "the polar shift along x, in Å", "methods_and_checks": ["Plane-wave PAW DFT in VASP, for free-standing layers with static nuclei, each in its method's own structure. Any values in HSE06 or the RPA are instead single points on the r²SCAN+rVV10 structures. Each layer's type of structure is assumed, and it may never have been made in that form. The layer has two puckered planes, in a rectangular cell of 4 atoms. Its polar shift is the metals' along x (armchair), against the chalcogens that they face across the layer. The barrier is the top of the path over the polar form, with that form's lattice held. A free lattice could instead turn its polar axis by way of the form with the shift along the diagonal, which lies far lower. Polarisations, energies and gaps weren't checked against measurements. r²SCAN+rVV10's polar displacements are 21% off those measured in bulk crystals."], "members": [{"member": "PbSnSSe (Sn and S above, Pb and Se below)", "note": "In r²SCAN+rVV10 another form lies lower.", "r²SCAN+rVV10": 0.323, "r²SCAN": 0.366, "PBEsol": 0.225, "LDA": 0.21}, {"member": "Sn₂SSe (Sn and S above, Sn and Se below)", "note": "In PBEsol and LDA its energies are single points with 20×20 k-points, which is finer than in most cases.", "r²SCAN+rVV10": 0.42, "r²SCAN": 0.499, "PBEsol": 0.195, "LDA": 0.181}], "agreement": {"margin": 0.01, "all methods": {"on_each_member's_sign": {"agree": 2, "disagree": 0}, "on_each_pair's_order": {"agree": 0, "disagree": 1}}, "r²SCAN against r²SCAN+rVV10": {"on_each_member's_sign": {"agree": 2, "disagree": 0}, "on_each_pair's_order": {"agree": 1, "disagree": 0}, "mean_difference": 0.061, "mean_absolute_difference_as_percent_of_the_mean_size": 16.4, "mean_absolute_difference_in_changes_between_members_as_percent_of_their_mean_size": 37.1}, "PBEsol against r²SCAN+rVV10": {"on_each_member's_sign": {"agree": 2, "disagree": 0}, "on_each_pair's_order": {"agree": 0, "disagree": 1}, "mean_difference": -0.161, "mean_absolute_difference_as_percent_of_the_mean_size": 43.5, "mean_absolute_difference_in_changes_between_members_as_percent_of_their_mean_size": 130.9}, "LDA against r²SCAN+rVV10": {"on_each_member's_sign": {"agree": 2, "disagree": 0}, "on_each_pair's_order": {"agree": 0, "disagree": 1}, "mean_difference": -0.176, "mean_absolute_difference_as_percent_of_the_mean_size": 47.4, "mean_absolute_difference_in_changes_between_members_as_percent_of_their_mean_size": 129.9}}}, {"quantity": "the gap, in eV", "methods_and_checks": ["Plane-wave PAW DFT in VASP, for free-standing layers with static nuclei, each in its method's own structure. Any values in HSE06 or the RPA are instead single points on the r²SCAN+rVV10 structures. Each layer's type of structure is assumed, and it may never have been made in that form. The layer has two puckered planes, in a rectangular cell of 4 atoms. Its polar shift is the metals' along x (armchair), against the chalcogens that they face across the layer. The barrier is the top of the path over the polar form, with that form's lattice held. A free lattice could instead turn its polar axis by way of the form with the shift along the diagonal, which lies far lower. Polarisations, energies and gaps weren't checked against measurements. r²SCAN+rVV10's polar displacements are 21% off those measured in bulk crystals."], "members": [{"member": "PbSnSSe (Sn and S above, Pb and Se below)", "note": "In r²SCAN+rVV10 another form lies lower.", "r²SCAN+rVV10": 1.669, "r²SCAN": 1.703, "PBEsol": 1.174, "LDA": 1.11, "HSE06": 1.916}, {"member": "Sn₂SSe (Sn and S above, Sn and Se below)", "note": "In PBEsol and LDA its energies are single points with 20×20 k-points, which is finer than in most cases.", "r²SCAN+rVV10": 1.558, "r²SCAN": 1.637, "PBEsol": 0.905, "PBEsol with spin–orbit coupling": 0.814, "LDA": 0.868, "HSE06": 1.814}], "agreement": {"margin": 0.02, "all methods": {"on_each_member's_sign": {"agree": 2, "disagree": 0}, "on_each_pair's_order": {"agree": 1, "disagree": 0}}, "r²SCAN against r²SCAN+rVV10": {"on_each_member's_sign": {"agree": 2, "disagree": 0}, "on_each_pair's_order": {"agree": 1, "disagree": 0}, "mean_difference": 0.0565, "mean_absolute_difference_as_percent_of_the_mean_size": 3.5, "mean_absolute_difference_in_changes_between_members_as_percent_of_their_mean_size": 40.5}, "PBEsol against r²SCAN+rVV10": {"on_each_member's_sign": {"agree": 2, "disagree": 0}, "on_each_pair's_order": {"agree": 1, "disagree": 0}, "mean_difference": -0.574, "mean_absolute_difference_as_percent_of_the_mean_size": 35.6, "mean_absolute_difference_in_changes_between_members_as_percent_of_their_mean_size": 142.3}, "LDA against r²SCAN+rVV10": {"on_each_member's_sign": {"agree": 2, "disagree": 0}, "on_each_pair's_order": {"agree": 1, "disagree": 0}, "mean_difference": -0.625, "mean_absolute_difference_as_percent_of_the_mean_size": 38.7, "mean_absolute_difference_in_changes_between_members_as_percent_of_their_mean_size": 118.0}, "HSE06 against r²SCAN+rVV10": {"on_each_member's_sign": {"agree": 2, "disagree": 0}, "on_each_pair's_order": {"agree": 1, "disagree": 0}, "mean_difference": 0.251, "mean_absolute_difference_as_percent_of_the_mean_size": 15.6, "mean_absolute_difference_in_changes_between_members_as_percent_of_their_mean_size": 8.1}}}]}